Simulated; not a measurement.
{"formula": "BaGa2As2", "space_group": "P2/m", "property": "electric field gradients and quadrupole couplings", "method": {"name": "r²SCAN+rVV10", "program": "dft", "known_error": "In our tests on 74 crystals, 83 quadrupole couplings of various elements lay typically 10% from the measured ones, and within 25% four times in five, though small ones can be far off."}, "notes": ["The gradients are for atoms at rest. Vzz is the tensor's principal value of largest size. A coupling is the size of eQVzz/h, for the isotope's tabulated quadrupole moment Q (Stone, IAEA, INDC(NDS)-0833, 2021). A site's number counts its element's sites in the structure's order."], "caution": "Some of these results are doubtful; see the notes after them.", "values": {"sites": {"Ba1": {"Vzz_1e21_V_per_m2": -2.99, "asymmetry": 0.53, "isotope": "137Ba", "quadrupole_coupling_size_MHz": 17.1, "highest_NQR_line_MHz": 8.92}, "Ba2": {"Vzz_1e21_V_per_m2": 3.96, "asymmetry": 0.93, "isotope": "137Ba", "quadrupole_coupling_size_MHz": 22.6, "highest_NQR_line_MHz": 12.8}, "Ba3": {"Vzz_1e21_V_per_m2": -4.93, "asymmetry": 0.12, "isotope": "137Ba", "quadrupole_coupling_size_MHz": 28.2, "highest_NQR_line_MHz": 14.1}, "Ga1": {"Vzz_1e21_V_per_m2": -5.73, "asymmetry": 0.1, "isotope": "69Ga", "quadrupole_coupling_size_MHz": 23.7, "highest_NQR_line_MHz": 11.9}, "Ga2": {"Vzz_1e21_V_per_m2": -6.16, "asymmetry": 0.11, "isotope": "69Ga", "quadrupole_coupling_size_MHz": 25.5, "highest_NQR_line_MHz": 12.8}, "Ga3": {"Vzz_1e21_V_per_m2": -7.62, "asymmetry": 0.17, "isotope": "69Ga", "quadrupole_coupling_size_MHz": 31.5, "highest_NQR_line_MHz": 15.8}, "Ga4": {"Vzz_1e21_V_per_m2": -7.35, "asymmetry": 0.1, "isotope": "69Ga", "quadrupole_coupling_size_MHz": 30.4, "highest_NQR_line_MHz": 15.2}, "As1": {"Vzz_1e21_V_per_m2": -8.84, "asymmetry": 0.06, "Vzz_axis": "at 62° to its shortest bond (to Ga)", "isotope": "75As", "quadrupole_coupling_size_MHz": 66.5, "highest_NQR_line_MHz": 33.2}, "As2": {"Vzz_1e21_V_per_m2": -8.76, "asymmetry": 0.62, "Vzz_axis": "at 60° to its shortest bond (to Ga)", "isotope": "75As", "quadrupole_coupling_size_MHz": 65.9, "highest_NQR_line_MHz": 35.0}, "As3": {"Vzz_1e21_V_per_m2": -9.72, "asymmetry": 0.36, "Vzz_axis": "at 73° to its shortest bond (to Ga)", "isotope": "75As", "quadrupole_coupling_size_MHz": 73.1, "highest_NQR_line_MHz": 37.3}, "As4": {"Vzz_1e21_V_per_m2": -8.33, "asymmetry": 0.01, "Vzz_axis": "at 62° to its shortest bond (to Ga)", "isotope": "75As", "quadrupole_coupling_size_MHz": 62.6, "highest_NQR_line_MHz": 31.3}}}, "structure": {"cell": {"a": 9.833, "b": 4.101, "c": 12.779, "beta": 96.05}, "sites": [["Ba", "1a", 0, 0, 0], ["Ba", "1g", 0.5, 0, 0.5], ["Ba", "2n", 0.1942, 0.5, 0.2807], ["Ga", "2m", 0.1063, 0, 0.5654], ["Ga", "2m", 0.4032, 0, 0.0527], ["Ga", "2n", 0.2039, 0.5, 0.8267], ["Ga", "2n", 0.3943, 0.5, 0.7234], ["As", "2m", 0.0655, 0, 0.7595], ["As", "2m", 0.4545, 0, 0.2495], ["As", "2n", 0.2532, 0.5, 0.0228], ["As", "2n", 0.2555, 0.5, 0.5427]], "relaxed_in": "r²SCAN+rVV10", "starting_structure": "a guess, made by putting other elements into another crystal's structure, and relaxing or resizing it with learned potentials"}, "ground_state": {"method": "r²SCAN+rVV10", "program": "dft", "energy_above_hull_meV_per_atom": 24, "magnetic_order": "none"}, "notes_on_the_results": {"notes": ["By Löwdin's projections, As1's p orbital along the axis of Vzz holds 1.34 electrons, and the two across it 1.20 each on average; As2's p orbital along the axis of Vzz holds 1.35 electrons, and the two across it 1.19 each on average; As3's p orbital along the axis of Vzz holds 1.35 electrons, and the two across it 1.19 each on average. These counts move charge from anions to cations, so they compare only between sites with like neighbours, and to about 0.03 electron. In our tests an imbalance of under 0.2 electron followed the gradient poorly.", "Where the asymmetry is near 1, Vzz's sign and axis say little.", "The remaining notes are on the crystal's structure and ground state.", "The crystal lies 24 meV per atom above another structure of this formula, a measured one (COD 4316405) in space group P2_1/c.", "In r²SCAN+rVV10, a gap as narrow as this crystal's is often half the real one, or less."]}, "run_times": {"this_property": ["r²SCAN+rVV10 single point with electric field gradients (20 atoms, 84 k-points): 17 s on 16 vCPUs (AMD EPYC).", "r²SCAN+rVV10 single point (20 atoms, 84 k-points): 26 s on 16 vCPUs (AMD EPYC).", "Together these used 11 vCPU-minutes."]}}